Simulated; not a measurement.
{"title": "Selective deposition: Mo(cht)(CO)₃ [tricarbonyl(cycloheptatriene)molybdenum] on a layer of the inhibitor Si(nPr)(OMe)₃ [trimethoxy(propyl)silane] on bare TiN(100)", "layer": {"each_molecule_binds_by": "Si(nPr)(OMe)₃ → SiC₅H₁₃O₂* + CH₃O*", "molecules_in_the_full_cell": 3, "molecules_per_nm2": 1.7, "note": "The layer is taken as given here, whether or not it would form and last at a process's temperature."}, "notation": "A star marks what is bound to the surface, and an inhibitor's group is written as its formula in square brackets.", "series": [{"series": "Selective deposition: Mo(cht)(CO)₃ [tricarbonyl(cycloheptatriene)molybdenum] on a layer of Si(nPr)(OMe)₃ [trimethoxy(propyl)silane] on each surface", "what_changes": "the surface"}, {"series": "Selective deposition: each precursor on a layer of Si(nPr)(OMe)₃ [trimethoxy(propyl)silane] on bare TiN(100)", "what_changes": "the precursor"}, {"series": "Selective deposition: Mo(cht)(CO)₃ [tricarbonyl(cycloheptatriene)molybdenum] on a layer of each inhibitor on bare TiN(100)", "what_changes": "the inhibitor"}], "method": {"slab": "The slab was cut from the bulk crystal, with 4 atomic layers. The lowest 2 are held at the bulk's places. Its pattern was then repeated in a wider cell. Learned potentials proposed the layer's packing. For this record DFT relaxed all but the 80 held atoms of the slab's 238 (Ti₈₀Si₃C₁₈H₄₈N₈₀O₉), in a periodic cell of 13.36 by 13.36 Å at 90° (1.78 nm²) that is 30 Å high. Those atoms and that height are the full layer's.", "dft": "Plane-wave PAW DFT, with a cutoff of 540 eV (around which the plane waves fade out), a 2×2 mesh of k-points shifted from Γ by 0.5 and 0.5 of a step, Gaussian smearing of 0.2 eV and a dipole correction. Each gas is one molecule in a box, at the same cutoff. Structures were converged on r²SCAN+rVV10's own forces, to 0.05 eV/Å, or at worst 0.1, unless a doubt says otherwise, by our optimiser, in which a learned potential only chooses the next point. Each energy is then a single point with a search for lower electronic states, magnetic ones included. The values in optB88-vdW and rev-vdW-DF2 are such single points on r²SCAN+rVV10's structures, and not those methods' own minima or saddles.", "search": "The structures were proposed by the potential PET-MAD (PET-MAD-S 1.6, learned from r²SCAN without spin), with D3(BJ) added. For binding, the whole precursor was dropped on the layer from up to 40 starts, and the lowest were briefly annealed with the layer. A reaction's own start counts as bound too, unless the potential's way in to it has a hump that would hinder it. A lower start behind such a hump is noted, or listed as a reaction if it binds by over 1.8 eV. Each search's energies count from the lowest, in DFT, of a few forms of the layer alone, among them any lower one that it had itself made. These reactions were searched, unless a note says otherwise: the sort that is fastest on the clean face and up to two others, at the roomiest places that the layer leaves, and the likeliest of a few sorts of attack on the inhibitor. For each, the precursor was lowered into the layer from up to 40 starts, held with its bonds half made, and annealed. The lowest structures were climbed to saddles, or scanned along those bonds. Where the top was low, the precursor was also drawn back out by stages, to look for a higher point on its way in. DFT then converged the best path's top and its products, but didn't follow the path between them. A saddle has a negative curvature in DFT along the reacting bonds, and may have soft unstable motions besides. Where none was reached, the top is a structure that springs held, without the springs' energy, which can lie above or below the true saddle. Where the way in has a top too, the values are for the one whose free energy at 500 K is estimated to be higher, and each rate takes whichever is higher by its own method and temperature. A second learned potential also annealed some of the best structures, and its structure is used where DFT found that clearly lower. Where that had lowered a saddle much, its products were also relaxed from there, and are given if they're clearly lower. A lower pose or path, or another reaction altogether, may exist.", "states": "All of these are r²SCAN+rVV10's, unless a key names another method. An atom's number is its place in the cell, and a bonded neighbour is any atom within about 1.3 times the sum of the covalent radii, which at a saddle can be a mere contact. Energies count from the surface before the step, with any arriving gas far away. Atoms' moments are Hirshfeld's. The dipole is the whole cell's, and is positive where its positive end is on top. The room above a site is the mean distance to the inhibitors' nearest heavy atom from points 1.5, 3 and 4.5 Å above it, each counted up to 6 Å. Positions are those of the precursor and the atoms that hold it, with the vacuum along +z.", "rates": "Rates are by transition-state theory, from each named method's energies on r²SCAN+rVV10's structures, with a value for each temperature. The spread is the range of the methods' logarithms. rev-vdW-DF2 and optB88-vdW are close kin, so their agreement shows little. Gases are ideal, with their translation, rigid rotation, symmetry number and spin. Estimated vibrations come from a rule of ours, which turns a gas's rigid motions into soft vibrations and is fitted to calculated ones, so their prefactors are only typical ones. On 919 calculated states, most of them outside that fit, it misses the free energy's thermal part by 12% on average (about 13-fold in a rate at 280 °C), and by far more with bulky ligands, so it's shifted to match a like calculated state where there is one. For a bulky precursor that is bonded or reacting on an insulator's layer, that shift instead comes from fits of ours to how tightly its structure is held, made on about 4,000 calculated states. With each face left out in turn, they miss those states' thermal part by 5% on average (about threefold in a rate at 250 °C). They're less sure in the most crowded states, and at a top that is no saddle. On a conductor's layer the same fits are used, and are less sure, since they were made on insulators. They're corrected there by half of their mean miss on the clean face, for that precursor or else for others. Every site is taken to cover 0.2 nm², to match the calculated one, to ignore its neighbours and to trap each molecule that strikes it while it's empty. Desorption follows from that by detailed balance. “At once” marks a constant over kT/h, about 10¹³ s⁻¹, where this theory fails and no spread is given. A reaction's rate is how fast an unreacted site is converted for good, if that were its only reaction. A product can fall back until its by-product leaves, or until a further step uses it up, which is assumed to take a second. Only the time that a site spends unreacted is counted, so a rate can exceed that step's. An H atom that splits off an arriving molecule on a metal is assumed not to return. The rate includes the wait for a molecule, so it can't exceed the collisions, and methods that all reach that limit may still differ on the barrier. Tunnelling, other conformers and a weakly bound molecule's free gliding are left out, so the spread isn't the whole error. These are single steps on an ideal face, and not rates of growth."}, "known_errors": ["This method's transition states missed our check against measurements: r²SCAN+rVV10 put 18 of 19, mostly of small molecules on silicon and metals, lower against the gas than experiments do, and was off by 0.38 eV on average (76% of their mean size, or 3.7 decades in a rate at 250 °C), and rev-vdW-DF2 by 0.30 eV (59%). A second check judged r²SCAN+rVV10's mean errors by pass marks that we fixed beforehand. Its measurements are mostly of small molecules, and its desorptions mostly of weakly bound ones, near 200 K. The 55 free-energy barriers to desorption from metals were 22% off, mostly too high, which passes, but is no better than guessing one value for all (rev-vdW-DF2 was 30% off, mostly too low, and misses). Without Au and Ag r²SCAN+rVV10's error is 32%, which would miss. The 31 on bare oxides and graphite were 18% off, which passes (rev-vdW-DF2 was 29% off, and misses). The 20 prefactors of desorption were 1.5 decades off, mostly too high, which only just passes, but is no better than guessing one value for all. The 16 free-energy barriers to a first reaction on metals were 26% off, mostly too low, which misses (rev-vdW-DF2 was 26% off, mostly too low, and misses). The 14 free-energy barriers to a layer's decomposition on metals were 51% off, mostly too high, which misses, and is no better than guessing one value for all (rev-vdW-DF2 was 50% off, and misses). The worst was four times too high, in a perfect layer that left its fragments no free site, and 3 more layers gave no value. The 10 chances that a precursor reacts at a collision were 4.2 decades off, too high in 8, which misses, and is no better than guessing one value for all (rev-vdW-DF2 was 4.0 decades off, too high in 8, and misses). About half of those references are our estimates from the dose that saturates a face, whereas the calculation is for its best site. The 12 chances that H₂ or CH₄ reacts at a collision with a metal were 1.6 decades off, too high in 12, which passes (rev-vdW-DF2 was 1.0 decades off, too high in 10, and passes). The 43 full layers' densities were 27% off, which misses. On metals the outcome was right for 42 of 43 molecules that react on heating, and 18 of 27 that leave whole, which misses. Another 5 of its slowest cases hadn't ended. No rate was checked for a precursor of Mo, Ru or Hf, on a native oxide, or for any precursor on a layer.", "The layer is one packing in a small periodic cell, on an ideal slab, and a missing molecule repeats in every cell. A real layer has a range of gaps, and boundaries and dirt, and can spread aside to make room. A co-reactant can also change it, as by hydrolysing a silane's remaining ligands. So these numbers don't say whether a real film grows. No barrier in a layer has been checked against a measurement.", "Forty cases on layers were searched again, from another seed and with twice the effort. In r²SCAN+rVV10, 76 bound states moved by 0.06 eV on average (5% of the binding), and three were lower by 0.2 to 0.9 eV. 126 reactions' tops moved by 0.15 eV (13% of their mean distance from the gas's level): 12 were lower by 0.2 to 1.3 eV, and 14 higher by 0.2 to 1.0. So the fastest rate at 250 °C moved over a hundredfold on 17 of 75 faces. Both searches share their potentials and their rules for sites, and can miss the same path.", "Outside the rates, energies are electronic ones, extrapolated to no smearing, with no zero-point, thermal or entropy terms and no spin–orbit coupling. They hold for this slab and coverage, and the slab's size wasn't varied for this case.", "These are calculated steps on ideal slabs, and no forecast of whether or where a film grows, even where the methods agree. A rule that we built on such steps called 22 of 50 published cases of selective deposition rightly (44%), where always saying “no selectivity” gets 25."], "on_the_full_layer": {"the_layer_alone": {"room_above_the_roomiest_site_Å": 2.2, "work_function_eV": 1.96, "dipole_e_Å": 0.55}, "binding": {"value": {"quantity": "adsorption energy of the whole precursor, which is negative where it binds", "eV": {"r²SCAN+rVV10": -1.08, "optB88-vdW": -1.0, "rev-vdW-DF2": -0.61}, "agreement": "The slab's 3 methods with dispersion agree on the sign, and span 0.47 eV, or 44% of r²SCAN+rVV10's value."}, "held_by": "bonding of its O to the face's Ti", "shortest_distances_Å": {"its O to the face's Ti": 2.15}, "height_of_its_Mo_above_the_undisturbed_layer's_highest_heavy_atom_Å": 0.2, "bader_charge_of_the_bound_molecule_e": -1.14}, "reactions": [{"sort": "scission of its Mo–CO bond", "equation": "Mo(cht)(CO)₃ → Mo(cht)(CO)₂* + CO*"}, {"sort": "scission of one of its C–H bonds on the face's metal atoms", "equation": "Mo(cht)(CO)₃ → C₁₀H₇MoO₃* + H*, by C–H scission, on the face's metal atoms"}, {"sort": "an attack at a lone pair of the inhibitor's O", "equation": "[CH₃O]* + Mo(cht)(CO)₃ → [CH₃O]Mo(cht)(CO)₂* + CO", "outcome": "DFT converged a saddle. On the way in between the inhibitors, the potential found no hump that lay above both its own top of the reaction and a level 1.1 eV under the gas.", "doubts": ["Some of these results are doubtful; see the notes after them."], "values": [{"quantity": "energy of the saddle, from the layer and the gas apart", "eV": {"r²SCAN+rVV10": 0.93, "optB88-vdW": 0.86, "rev-vdW-DF2": 1.28}, "agreement": "The slab's 3 methods with dispersion agree on the sign, and span 0.42 eV, or 45% of r²SCAN+rVV10's value."}, {"quantity": "barrier, from the bound precursor to the saddle", "eV": {"r²SCAN+rVV10": 2.01, "optB88-vdW": 1.86, "rev-vdW-DF2": 1.89}, "agreement": "The slab's 3 methods with dispersion span 0.15 eV, or 7% of r²SCAN+rVV10's value."}, {"quantity": "reaction energy with all the products on the surface, from the layer and the gas apart", "eV": {"r²SCAN+rVV10": 0.28, "optB88-vdW": 0.22, "rev-vdW-DF2": 0.6}, "agreement": "The slab's 3 methods with dispersion agree on the sign, and span 0.38 eV, or 136% of r²SCAN+rVV10's value."}, {"quantity": "reaction energy with its last product in the gas, from the layer and the gas apart", "eV": {"r²SCAN+rVV10": 0.44, "optB88-vdW": 0.42, "rev-vdW-DF2": 0.74}, "agreement": "The slab's 3 methods with dispersion agree on the sign, and span 0.32 eV, or 73% of r²SCAN+rVV10's value."}], "states": [{"state": "the reaction's top", "energy_eV": 0.93, "lengths_Å": {"Mo239–O183": 2.17, "Mo239–C255": 3.49}, "height_of_its_Mo_above_the_undisturbed_layer's_highest_heavy_atom_Å": -0.8, "bonded_neighbours_Å": {"O183": "C182 1.40, Mo239 2.17, Ti132 2.19", "Mo239": "C257 1.83, C259 1.86, C241 2.23, C242 2.35, O183 2.17", "C255": "O256 1.14"}, "bader_charges_e": {"O183": -1.21, "Mo239": 1.44, "C255": 1.14}, "moments_muB": {"cell": -0.36, "O183": 0.0, "Mo239": -0.06, "C255": -0.03}, "work_function_eV": 2.48, "dipole_e_Å": 0.02}, {"state": "the products on the surface", "energy_eV": 0.28, "lengths_Å": {"Mo239–O183": 2.16, "Mo239–C255": 5.65}, "height_of_its_Mo_above_the_undisturbed_layer's_highest_heavy_atom_Å": -0.8, "bonded_neighbours_Å": {"O183": "C182 1.40, Mo239 2.16, Ti132 2.25", "Mo239": "C259 1.86, C257 1.89, C241 2.25, C242 2.29, C243 2.36, C244 2.46, O183 2.16", "C255": "O256 1.13"}, "bader_charges_e": {"O183": -1.21, "Mo239": 1.5, "C255": 1.18}, "work_function_eV": 2.24, "dipole_e_Å": 0.26}, {"state": "the surface without what leaves", "energy_eV": 0.44, "lengths_Å": {"Mo239–O183": 2.15}, "height_of_its_Mo_above_the_undisturbed_layer's_highest_heavy_atom_Å": -0.8, "bonded_neighbours_Å": {"O183": "C182 1.40, Mo239 2.15, Ti132 2.25", "Mo239": "C259 1.86, C257 1.89, C241 2.25, C242 2.29, C243 2.36, C244 2.46, O183 2.15"}, "bader_charges_e": {"O183": -1.21, "Mo239": 1.5}, "work_function_eV": 2.18, "dipole_e_Å": 0.32}], "notes_on_the_results": {"doubts": ["Its saddle wasn't followed down to the reactants and the products."]}}], "not_searched": ["The clean face's reaction Mo(cht)(CO)₃ → C₁₀H₇MoO₃* + H*, by C–H scission, with the H going to the face's N wasn't searched here.", "The clean face's reaction Mo(cht)(CO)₃ → MoC₁₀H₈O₃*, with new covalent bonds wasn't searched here."], "rates": {"celsius": [150, 250, 350], "gas_pressure_Pa": 10, "log10_collisions_with_a_site_per_second": [4.2, 4.1, 4.1], "the_whole_molecule": {"vibrations": "estimated", "entropy_of_adsorption_J_per_mol_K_at_250_C_and_1_bar": -211, "desorption": {"log10_prefactor_per_second_at_250_C": 18.9, "arrhenius_activation_energy_eV_at_250_C": {"r²SCAN+rVV10": 1.01, "optB88-vdW": 0.93}, "log10_rate_constant_per_second": {"r²SCAN+rVV10": [6.9, 9.2, 10.8], "rev-vdW-DF2": [12.5, "at once", "at once"], "optB88-vdW": [7.8, 10.0, 11.4], "spread": [5.6, null, null]}}, "log10_share_of_sites_taken_if_it_did_not_react": {"r²SCAN+rVV10": [-2.7, -5.1, -6.6], "rev-vdW-DF2": [-8.3, -9.6, -10.4], "optB88-vdW": [-3.6, -5.8, -7.3], "spread": [5.6, 4.5, 3.8]}}, "reactions": [{"equation": "Mo(cht)(CO)₃ → Mo(cht)(CO)₂* + CO*"}, {"equation": "Mo(cht)(CO)₃ → C₁₀H₇MoO₃* + H*, by C–H scission, on the face's metal atoms"}, {"equation": "[CH₃O]* + Mo(cht)(CO)₃ → [CH₃O]Mo(cht)(CO)₂* + CO, where the inhibitor's group is in square brackets", "vibrations": "estimated", "over_its_transition_state_from_the_bound_molecule": {"log10_prefactor_per_second_at_250_C": 12.7, "log10_rate_constant_per_second": {"r²SCAN+rVV10": [-11.0, -6.5, -3.4], "rev-vdW-DF2": [-9.6, -5.4, -2.5], "optB88-vdW": [-9.3, -5.1, -2.2], "spread": [1.7, 1.4, 1.2]}}, "log10_rate_per_site_per_second_if_it_were_the_only_reaction": {"r²SCAN+rVV10": [-13.7, -11.6, -10.1], "rev-vdW-DF2": [-17.9, -14.9, -12.9], "optB88-vdW": [-12.9, -10.9, -9.5], "spread": [5.0, 4.0, 3.4]}}]}}, "on_the_layer_with_one_molecule_missing": {"the_layer_alone": {"room_above_the_roomiest_site_Å": 4.1, "work_function_eV": 2.06, "dipole_e_Å": 0.46}, "binding": {"value": {"quantity": "adsorption energy of the whole precursor, which is negative where it binds", "eV": {"r²SCAN+rVV10": -2.01, "optB88-vdW": -1.81, "rev-vdW-DF2": -1.4}, "agreement": "The slab's 3 methods with dispersion agree on the sign, and span 0.61 eV, or 30% of r²SCAN+rVV10's value."}, "held_by": "bonding of its O to the face's Ti", "shortest_distances_Å": {"its O to the face's Ti": 2.18}, "height_of_its_Mo_above_the_undisturbed_layer's_highest_heavy_atom_Å": -0.8, "bader_charge_of_the_bound_molecule_e": -1.5}, "reactions": [{"sort": "scission of its Mo–CO bond", "equation": "Mo(cht)(CO)₃ → Mo(cht)(CO)₂* + CO*", "outcome": "Its products didn't keep their bonds as DFT relaxed them."}, {"sort": "scission of one of its C–H bonds on the face's metal atoms", "equation": "Mo(cht)(CO)₃ → C₁₀H₇MoO₃* + H*, by C–H scission, on the face's metal atoms"}, {"sort": "an attack at a lone pair of the inhibitor's O", "equation": "[CH₃O]* + Mo(cht)(CO)₃ → [CH₃O]Mo(cht)(CO)₂* + CO", "outcome": "DFT converged a saddle. On the way in between the inhibitors, the potential found no hump that lay above both its own top of the reaction and a level 1.1 eV under the gas.", "doubts": ["Some of these results are doubtful; see the notes after them."], "values": [{"quantity": "energy of the saddle, from the layer and the gas apart", "eV": {"r²SCAN+rVV10": -0.71, "optB88-vdW": -0.64, "rev-vdW-DF2": -0.23}, "agreement": "The slab's 3 methods with dispersion agree on the sign, and span 0.48 eV, or 68% of r²SCAN+rVV10's value."}, {"quantity": "barrier, from the bound precursor to the saddle", "eV": {"r²SCAN+rVV10": 1.3, "optB88-vdW": 1.17, "rev-vdW-DF2": 1.16}, "agreement": "The slab's 3 methods with dispersion span 0.14 eV, or 11% of r²SCAN+rVV10's value."}, {"quantity": "reaction energy with all the products on the surface, from the layer and the gas apart", "eV": {"r²SCAN+rVV10": -0.91, "optB88-vdW": -0.83, "rev-vdW-DF2": -0.42}, "agreement": "The slab's 3 methods with dispersion agree on the sign, and span 0.49 eV, or 54% of r²SCAN+rVV10's value."}, {"quantity": "reaction energy with its last product in the gas, from the layer and the gas apart", "eV": {"r²SCAN+rVV10": -0.41, "optB88-vdW": -0.3, "rev-vdW-DF2": 0.07}, "agreement": "The slab's 3 methods with dispersion disagree on the sign, and span 0.48 eV, or 117% of r²SCAN+rVV10's value."}], "states": [{"state": "the reaction's top", "energy_eV": -0.71, "lengths_Å": {"Mo213–O183": 3.11, "Mo213–C229": 2.37}, "height_of_its_Mo_above_the_undisturbed_layer's_highest_heavy_atom_Å": -1.2, "bonded_neighbours_Å": {"O183": "C182 1.39, Ti132 1.90", "Mo213": "C231 1.88, C233 1.88, C220 2.22, C219 2.28, C218 2.36, C229 2.37, C217 2.50, Ti121 3.23", "C229": "O230 1.19, Ti133 2.28, Mo213 2.37"}, "bader_charges_e": {"O183": -1.19, "Mo213": 1.37, "C229": 0.57}, "work_function_eV": 2.88, "dipole_e_Å": -0.36}, {"state": "the products on the surface", "energy_eV": -0.91, "lengths_Å": {"Mo213–O183": 2.49, "Mo213–C229": 3.43}, "height_of_its_Mo_above_the_undisturbed_layer's_highest_heavy_atom_Å": -1.3, "bonded_neighbours_Å": {"O183": "C182 1.41, Ti132 1.99, Mo213 2.49", "Mo213": "C231 1.85, C233 1.89, C220 2.25, C219 2.26, C218 2.34, C217 2.55, O183 2.49", "C229": "O230 1.15, Ti133 2.17"}, "bader_charges_e": {"O183": -1.21, "Mo213": 1.33, "C229": 0.87}, "work_function_eV": 2.97, "dipole_e_Å": -0.45}, {"state": "the surface without what leaves", "energy_eV": -0.41, "lengths_Å": {"Mo213–O183": 2.49}, "height_of_its_Mo_above_the_undisturbed_layer's_highest_heavy_atom_Å": -1.5, "bonded_neighbours_Å": {"O183": "C182 1.40, Ti132 1.96, Mo213 2.49", "Mo213": "C233 1.86, C231 1.88, C220 2.24, C219 2.29, C218 2.34, C217 2.43, O183 2.49"}, "bader_charges_e": {"O183": -1.2, "Mo213": 1.31}, "work_function_eV": 2.88, "dipole_e_Å": -0.35}], "positions_Å": {"the reaction's top": "Ti122 16.02 14.67 12.31; Ti124 14.73 10.68 12.32; Ti132 10.67 12.04 12.54; Ti133 12.02 16.04 12.36; C182 9.57 11.82 15.29; O183 10.63 12.13 14.44; Mo213 13.17 13.55 15.54; C214 14.62 14.69 18.17; C215 13.54 15.71 18.18; C216 12.27 15.55 17.77; C217 11.58 14.37 17.30; C218 11.94 13.01 17.48; C219 13.25 12.53 17.58; C220 14.38 13.40 17.40; H221 15.53 15.16 17.77; H222 14.88 14.41 19.20; H223 13.84 16.71 18.48; H224 11.66 16.45 17.73; H225 10.54 14.53 17.03; H226 11.14 12.27 17.41; H227 13.40 11.45 17.65; H228 15.32 12.86 17.28; C229 12.47 15.58 14.56; O230 12.72 16.61 15.11; C231 13.94 12.01 14.78; O232 14.55 11.01 14.47; C233 14.76 14.27 14.85; O234 15.86 14.63 14.52"}, "notes_on_the_results": {"doubts": ["Its saddle wasn't followed down to the reactants and the products."]}}], "not_searched": ["The clean face's reaction Mo(cht)(CO)₃ → C₁₀H₇MoO₃* + H*, by C–H scission, with the H going to the face's N wasn't searched here.", "The clean face's reaction Mo(cht)(CO)₃ → MoC₁₀H₈O₃*, with new covalent bonds wasn't searched here."], "rates": {"celsius": [150, 250, 350], "gas_pressure_Pa": 10, "log10_collisions_with_a_site_per_second": [4.2, 4.1, 4.1], "the_whole_molecule": {"vibrations": "estimated", "entropy_of_adsorption_J_per_mol_K_at_250_C_and_1_bar": -219, "desorption": {"log10_prefactor_per_second_at_250_C": 19.4, "arrhenius_activation_energy_eV_at_250_C": {"r²SCAN+rVV10": 1.94, "rev-vdW-DF2": 1.32, "optB88-vdW": 1.73}, "log10_rate_constant_per_second": {"r²SCAN+rVV10": [-3.8, 0.7, 3.7], "rev-vdW-DF2": [3.6, 6.6, 8.6], "optB88-vdW": [-1.3, 2.7, 5.3], "spread": [7.4, 5.9, 4.9]}}, "log10_share_of_sites_taken_if_it_did_not_react": {"r²SCAN+rVV10": [0.0, 0.0, -0.1], "rev-vdW-DF2": [-0.1, -2.5, -4.5], "optB88-vdW": [0.0, 0.0, -1.2], "spread": [0.1, 2.5, 4.4]}}, "reactions": [{"equation": "Mo(cht)(CO)₃ → C₁₀H₇MoO₃* + H*, by C–H scission, on the face's metal atoms"}, {"equation": "[CH₃O]* + Mo(cht)(CO)₃ → [CH₃O]Mo(cht)(CO)₂* + CO, where the inhibitor's group is in square brackets", "vibrations": "estimated", "over_its_transition_state_from_the_bound_molecule": {"log10_prefactor_per_second_at_250_C": 12.7, "arrhenius_activation_energy_eV_at_250_C": {"r²SCAN+rVV10": 1.28, "rev-vdW-DF2": 1.15, "optB88-vdW": 1.15}, "log10_rate_constant_per_second": {"r²SCAN+rVV10": [-2.6, 0.4, 2.3], "rev-vdW-DF2": [-0.9, 1.7, 3.4], "optB88-vdW": [-1.0, 1.6, 3.4], "spread": [1.7, 1.3, 1.1]}}, "log10_reverse_rate_constant_per_second": {"r²SCAN+rVV10": [10.8, 11.2, 11.4], "rev-vdW-DF2": [10.8, 11.2, 11.5], "optB88-vdW": [10.8, 11.1, 11.4], "spread": [0.0, 0.1, 0.1]}, "desorption_of_its_by_product": {"log10_prefactor_per_second_at_250_C": 15.4, "arrhenius_activation_energy_eV_at_250_C": {"r²SCAN+rVV10": 0.39, "rev-vdW-DF2": 0.39, "optB88-vdW": 0.43}, "log10_rate_constant_per_second": {"r²SCAN+rVV10": [10.8, 11.7, 12.3], "rev-vdW-DF2": [10.8, 11.7, 12.3], "optB88-vdW": [10.3, 11.3, 12.0], "spread": [0.5, 0.4, 0.3]}}, "log10_chance_that_a_colliding_molecule_reacts_before_it_leaves": {"r²SCAN+rVV10": [-0.1, -0.6, -1.4], "rev-vdW-DF2": [-4.8, -5.1, -5.3], "optB88-vdW": [-0.5, -1.3, -2.0], "spread": [4.7, 4.5, 3.9]}, "log10_rate_per_site_per_second_if_it_were_the_only_reaction": {"r²SCAN+rVV10": [-2.9, 0.2, 2.1], "rev-vdW-DF2": [-1.3, -0.9, -1.2], "optB88-vdW": [-1.6, 1.4, 2.0], "spread": [1.6, 2.3, 3.3]}}]}}, "run_times": ["annealing of the layer with the learned potential PET-MAD and D3(BJ), 2 runs (212 to 238 atoms): 509 to 631 s each on 16 vCPUs (Intel Xeon).", "search for the precursor's poses on the layer with the learned potential PET-MAD and D3(BJ), 2 runs (234 to 260 atoms): 1,077 to 2,419 s each on 16 vCPUs (AMD EPYC).", "search for the precursor's reaction in the layer with the learned potential PET-MAD and D3(BJ), 6 runs (234 to 260 atoms): 4,206 to 10,604 s each on 16 vCPUs (AMD EPYC, Intel Xeon).", "r²SCAN+rVV10 relaxation of a molecule in the DFT code, with the learned potential PET-MAD choosing the steps (22 atoms): 38 s on 16 vCPUs (AMD EPYC).", "r²SCAN+rVV10 single point of a molecule in the DFT code, with a search for lower electronic states (22 atoms): 77 s on 16 vCPUs (AMD EPYC).", "r²SCAN+rVV10 relaxation, with the learned potential PET-MAD choosing the steps, 10 runs (258 to 260 atoms): 357 to 2,880 s each on 32 vCPUs (AMD EPYC, Intel Xeon).", "anneals by molecular dynamics, and relaxations with a learned potential, and not DFT, 10 runs (234 to 260 atoms): 180 to 228 s each on one shared H100.", "r²SCAN+rVV10 single point, with a search for lower electronic states, 14 runs (234 to 260 atoms): 596 to 7,398 s each on 32 vCPUs (AMD EPYC, Intel Xeon).", "r²SCAN+rVV10 relaxation, with the learned potential PET-MAD choosing the steps, 17 runs (212 to 238 atoms): 87 to 3,093 s each on 16 vCPUs (AMD EPYC, Intel Xeon).", "a run of the DFT code that needed more memory, 3 runs (238 atoms): 337 to 770 s each on 16 vCPUs (AMD EPYC).", "r²SCAN+rVV10 search for a saddle in the DFT code, with the learned potential PET-MAD choosing the steps, 6 runs (260 atoms): 409 to 1,672 s each on 32 vCPUs (AMD EPYC, Intel Xeon).", "r²SCAN+rVV10 held relaxation, with the learned potential PET-MAD choosing the steps, 3 runs (234 to 260 atoms): 298 to 1,895 s each on 32 vCPUs (AMD EPYC, Intel Xeon).", "r²SCAN+rVV10 relaxation of a molecule in the DFT code, with the learned potential PET-MAD choosing the steps (2 atoms): 14 s on 8 vCPUs (AMD EPYC).", "r²SCAN+rVV10 single point of a molecule in the DFT code, with a search for lower electronic states (2 atoms): 18 s on 8 vCPUs (AMD EPYC).", "rev-vdW-DF2 single point, with a search for lower electronic states, 14 runs (232 to 260 atoms): 241 to 1,240 s each on 32 vCPUs (AMD EPYC, Intel Xeon).", "optB88-vdW single point, with a search for lower electronic states, 14 runs (232 to 260 atoms): 335 to 1,039 s each on 32 vCPUs (AMD EPYC, Intel Xeon).", "rev-vdW-DF2 single point of a molecule in the DFT code, with a search for lower electronic states (22 atoms): 23 s on 16 vCPUs (AMD EPYC).", "optB88-vdW single point of a molecule in the DFT code, with a search for lower electronic states (22 atoms): 21 s on 16 vCPUs (AMD EPYC).", "rev-vdW-DF2 single point of a molecule in the DFT code, with a search for lower electronic states (2 atoms): 12 s on 8 vCPUs (AMD EPYC).", "optB88-vdW single point of a molecule in the DFT code, with a search for lower electronic states (2 atoms): 10 s on 8 vCPUs (AMD EPYC).", "r²SCAN+rVV10 single point, with a search for lower electronic states, 9 runs (212 to 234 atoms): 1,203 to 5,057 s each on 16 vCPUs (AMD EPYC, Intel Xeon).", "r²SCAN+rVV10 held relaxation, with the learned potential PET-MAD choosing the steps (234 atoms): 656 s on 16 vCPUs (Intel Xeon).", "r²SCAN+rVV10 search for a saddle in the DFT code, with the learned potential PET-MAD choosing the steps, 2 runs (234 atoms): 2,296 to 3,991 s each on 16 vCPUs (Intel Xeon).", "rev-vdW-DF2 single point, with a search for lower electronic states, 6 runs (212 to 234 atoms): 933 to 2,135 s each on 16 vCPUs (AMD EPYC, Intel Xeon).", "optB88-vdW single point, with a search for lower electronic states, 6 runs (212 to 234 atoms): 568 to 2,736 s each on 16 vCPUs (AMD EPYC, Intel Xeon)."]}